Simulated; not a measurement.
{"formula": "Ti3PdC", "space_group": "I4/mcm", "property": "plasma frequency and Fermi velocity", "method": {"name": "r²SCAN", "program": "The DFT code and BoltzTraP2 26.3.1", "known_error": "In our tests on 28 metals, its plasma frequencies missed the measured ones by 13% in the median and were mostly too high, most of all in the magnets Fe and FeSn, at 1.7 and 2.6 times the measured."}, "notes": ["BoltzTraP2 interpolated the bands from 936 irreducible k-points. The sums over the Fermi surface are at 300 K, without spin–orbit coupling. The plasma frequency is Drude's, unscreened. All electrons are taken to have one mean free path λ, which isn't calculated. Correlations that make electrons heavier are left out."], "structure": {"cell": {"a": 5.815, "c": 8.395}, "sites": [["Ti", "4a", 0, 0, 0.25], ["Ti", "8h", 0.1956, 0.6956, 0], ["Pd", "4b", 0, 0.5, 0.25], ["C", "4c", 0, 0, 0]], "relaxed_in": "r²SCAN", "starting_structure": "a calculated one, made by putting other elements into a structure from the Materials Project or the Crystallography Open Database and relaxing it with the learned potential PET-OMat"}, "values": {"plasma_frequency_eV": 2.88, "rms_fermi_velocity_1e5_m_per_s": 3.39, "resistivity_times_mean_free_path_1e-16_ohm_m2": 20.7, "lowest_plasma_frequency_eV": 2.56, "highest_plasma_frequency_eV": 3.42, "resistivity_times_mean_free_path_along_best_axis_1e-16_ohm_m2": 16.1, "resistivity_times_mean_free_path_along_worst_axis_1e-16_ohm_m2": 24.2}, "ground_state": {"method": "r²SCAN", "program": "dft", "energy_above_hull_meV_per_atom": 11, "magnetic_order": "none"}, "notes_on_the_results": {"notes": ["The plasma frequency is 2.56 eV in the ab plane and 3.42 along c, with a root mean square of 2.88. On their own k-mesh, these sums have 0.39 states per eV and atom at the Fermi level.", "The resistivity times λ is 24.2 × 10⁻¹⁶ Ω m² in the ab plane and 16.1 along c, with a harmonic mean of 20.7."]}, "run_times": {"this_property": ["r²SCAN single point with band energies (10 atoms, 7×7×7 k-mesh, bands at 59 k-points): 20 s on 4 vCPUs (AMD EPYC).", "r²SCAN single point with band energies, 6 runs (10 atoms, 7×7×7 k-mesh): from 9 s (bands at 153 k-points) to 15 s (bands at 320 k-points) on 16 vCPUs (AMD EPYC), summing to 78 s.", "BoltzTraP2, band interpolation and Boltzmann transport, 4 runs (10 atoms, 8 bands): from 3 s (59 irreducible k-points) to 12 s (936 irreducible k-points) on 4 vCPUs (AMD EPYC), summing to 28 s.", "Together these used 24 vCPU-minutes."]}}